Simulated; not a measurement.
{"formula": "Li4InTaO6", "space_group": "C2", "property": "Bader charges", "method": {"name": "r²SCAN, with Bader's analysis of the density", "program": "our DFT code", "known_error": "In our tests on over 100 crystals, our DFT code's and VASP's mean charges of an element differed by 0.01 e in the median, and by about 0.3 e at most, in perchlorates, where our DFT code's match a calculation with all the electrons."}, "notes": ["A Bader charge is not an oxidation state: in a salt it's usually smaller, and in an alloy it also counts how the atoms share the space.", "Our own script averages the atoms' charges, and gives any maximum of the density on a bond between two like atoms of a non-metal or metalloid to those atoms.", "The values leave out spin–orbit coupling.", "The remaining notes are on the crystal's structure and ground state.", "In a wide-gap oxide of Ti, V, Nb, Ta, Mo or W, the gap in r²SCAN is typically 0 to 15% below the measured edge of absorption, by our tests."], "structure": {"cell": {"a": 5.314, "b": 9.182, "c": 5.205, "beta": 110.08}, "sites": [["Li", "2a", 0, 0, 0], ["Li", "2a", 0, 0.3103, 0], ["Li", "2a", 0, 0.6444, 0], ["Li", "2b", 0, 0.1534, 0.5], ["In", "2b", 0, 0.8212, 0.5], ["Ta", "2b", 0, 0.4864, 0.5], ["O", "4c", 0.2318, 0.4878, 0.2692], ["O", "4c", 0.2292, 0.6441, 0.7399], ["O", "4c", 0.235, 0.3357, 0.737]], "relaxed_in": "r²SCAN", "starting_structure": "a calculated one from the Open Quantum Materials Database"}, "values": {"mean_charges_e": {"Li": 0.91, "In": 1.92, "Ta": 2.97, "O": -1.42}, "mean_basin_volumes_Å3": {"Li": 3.1, "In": 11.1, "Ta": 8.8, "O": 14.5}}, "ground_state": {"method": "r²SCAN", "program": "our DFT code", "energy_above_hull_meV_per_atom": 47, "magnetic_order": "none"}, "run_times": {"this_property": ["Our DFT code, r²SCAN single point with Bader charges (12 atoms, 288 k-points): 35 s on 4 vCPUs (Intel Xeon)."]}}